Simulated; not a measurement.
{"formula": "Ni3Pt", "space_group": "Imm2", "property": "relaxed structure and formation energy", "method": {"name": "r²SCAN", "program": "dft", "known_error": "On magnetic metals in our tests, it missed measured formation enthalpies by 0.08 eV per atom and volumes by 2% on average. Its competing phases and elements may have used one too. Put on one zero, their energies agreed within 0.13 meV per atom in nine of ten, but about one magnetic run in fifty ended in another state."}, "notes": ["A learned potential took the relaxation's first steps, and DFT finished it. No distortion of lower symmetry was looked for, except any that an order of spins or orbitals brings, so the crystal may be unstable against one.", "The values with spin–orbit coupling rest on a further run, with no atom moved and the spins started along c. All the others leave it out.", "The hull is built from a list of measured and predicted phases of these elements, in the same method. Most of those were relaxed by a learned potential and then loosely by DFT, which in a few left the potential's cell as it was.", "In our tests the cohesive energies of 22 transition metals missed by 0.4 eV per atom on average, and a compound carries its elements' errors in proportion.", "The states at the Fermi level are averaged over about 0.1 eV.", "A label such as Ni1 counts that element's sites, in the structure's order.", "The formation energy is relative to ferromagnetic fcc Ni and fcc Pt.", "r²SCAN can give a metal moments that are too large, or that the real one lacks, and can choose the wrong order."], "structure": {"cell": {"a": 2.629, "b": 8.329, "c": 4.389}, "sites": [["Ni", "2a", 0, 0, 0], ["Ni", "4d", 0, 0.2542, 0.341], ["Pt", "2b", 0, 0.5, 0.9959]], "relaxed_in": "r²SCAN", "before_relaxation": {"source": "a calculated one from the Alexandria database", "space_group": "Imm2", "cell": {"a": 2.654, "b": 8.397, "c": 4.425}, "sites": [["Ni", "2a", 0, 0, 0], ["Ni", "4d", 0, 0.2537, 0.3448], ["Pt", "2b", 0, 0.5, 0.9969]]}}, "values": {"formation_energy_eV_per_atom": -0.015, "energy_above_hull_meV_per_atom": 74, "cohesive_energy_eV_per_atom": 4.93, "band_gap_eV": 0.0, "states_at_fermi_level_per_eV_per_atom": 1.0, "unenhanced_sommerfeld_coefficient_mJ_per_K2_per_mol_of_atoms": 2.35, "density_g_per_cm3": 12.82, "volume_Å3_per_atom": 12.02, "magnetic_order": "ferromagnetic", "kind_of_order_is_decided_in_this_method": true, "net_moment_μB_per_formula_unit": 2.66, "formation_energy_with_spin_orbit_eV_per_atom": -0.016, "band_gap_with_spin_orbit_eV": 0.0, "states_at_fermi_level_with_spin_orbit_per_eV_per_atom": 1.06, "dimensions_of_bonding": 3, "is_polar": true, "nearest_neighbours_Å": {"Ni–Ni": 2.53, "Ni–Pt": 2.54}, "neighbours": {"Ni1": "8 Ni (4 at 2.53, 2 at 2.59 and 2 at 2.63 Å) and 4 Pt (2 at 2.54 and 2 at 2.57 Å) [anticuboctahedron]", "Ni2": "9 Ni at 2.53 to 2.63 Å and 3 Pt (1 at 2.55 and 2 at 2.58 Å) [anticuboctahedron]", "Pt": "10 Ni at 2.54 to 2.58 Å and 2 Pt at 2.63 Å [anticuboctahedron]"}, "lowest_mixture_of_other_formulas": [{"formula": "Ni4Pt", "space_group": "I4/m", "share_of_atoms": 0.5, "formation_energy_eV_per_atom": -0.066, "structure_is_from": "Alexandria"}, {"formula": "Ni7Pt3", "space_group": "C2/m", "share_of_atoms": 0.5, "formation_energy_eV_per_atom": -0.093, "structure_is_from": "Alexandria"}], "energy_above_that_mixture_meV_per_atom": 64}, "measured": ["Measured on Ni0.75Pt0.25 (alloy): saturation moment per atom 0.44 μB."], "notes_on_the_results": {"notes": ["The crystal lies 74 meV per atom above another structure of this formula, one from the Materials Project in space group Pm-3m. That structure has a formation energy of −0.090 eV per atom and 11.9 Å³ per atom, and is listed with 4 atoms in its primitive cell. On its own mesh of k-points, that structure's gap is zero in r²SCAN. The Materials Project or the COD lists a sample in that space group."]}, "run_times": {"relaxation_and_ground_state": ["The learned potential PET-OMat, first guess at the structure, which DFT may not use (4 atoms): 14 s on 4 vCPUs (Intel Xeon).", "r²SCAN single point, 8 runs: from 9 s (4 atoms, 192 k-points, spin-polarised) to 27 s (8 atoms, 480 k-points, spin-polarised, light settings) on 4 vCPUs (AMD EPYC), summing to 2.6 min.", "r²SCAN single point, 5 runs (8 atoms, spin-polarised): from 11 s (512 k-points, light settings) to 25 s (864 k-points) on 16 vCPUs (AMD EPYC), summing to 90 s.", "r²SCAN relaxation, 3 runs (spin-polarised): from 14 s (4 atoms, 960 k-points, 5 steps) to 50 s (4 atoms, 5,184 k-points, 5 steps) on 16 vCPUs (AMD EPYC), summing to 90 s.", "r²SCAN single point, 3 runs (4 atoms, 960 k-points, spin-polarised, light settings): 68 s to 3.1 min each on 4 vCPUs (AMD EPYC), summing to 7.1 min.", "r²SCAN single point (4 atoms, 960 k-points, spin-polarised, light settings): 1.9 min on 16 vCPUs (AMD EPYC).", "r²SCAN single point with band energies (4 atoms, 5,184 k-points, bands at 639 k-points, spin-polarised): 37 s on 16 vCPUs (AMD EPYC).", "r²SCAN single point with density of states (4 atoms, 3,072 k-points, spin-polarised): 29 s on 16 vCPUs (AMD EPYC).", "r²SCAN+SOC single point with density of states (4 atoms, 3,072 k-points): 4.2 min on 16 vCPUs (AMD EPYC).", "Together these used 3.4 vCPU-hours."]}}